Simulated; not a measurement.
{"film": "amorphous Sc₂O₃", "guest": "Sn", "charge": "+2", "method": "Plane-wave PAW DFT in our DFT code, at Γ, in fixed periodic cells with one added atom of the guest. Many starts were proposed by a learned potential, and r²SCAN found every structure here, with a cutoff of 330 eV, coarse grids and a held total spin. Energies are single points at those structures, with a free spin and the program's search for lower electronic states, in r²SCAN, r²SCAN+rVV10 and PBEsol at 570 eV, and in HSE06 and DD-PBE0 at 510 eV. (The cutoffs are smooth, and the program's warnings quote their upper ends, 10% higher.) Another method may prefer another site, spin or path than r²SCAN's. DD-PBE0 is PBE0 with 1/ε∞ of exact exchange, here 0.23. A full shell with a wide gap was tested for a magnetic state only in r²SCAN. There is no spin–orbit coupling, and no thermal or zero-point term. A cell's highest filled and lowest empty Kohn–Sham levels are given where they lie at the guest, shifted for its images, which can put them outside the gap.", "cells": "The film is modelled by 6 periodic cells, with no surface, which were chosen from 11 for a low energy and a wide gap. First the learned potential PET-MAD-S 1.6 quenched them from the melt at a median rate of about 300 K/ps, with springs to keep hot anions from pairing. r²SCAN, in an earlier build of our DFT code, then aged each by keeping whichever of over 100 local disturbances lowered it, and r²SCAN+rVV10 relaxed it to zero stress. This record uses 1 of them. Cell 1 is left out, as its film partly crystallised during the searches.", "check_against_measurements": "This film and charge haven't been checked. In the method's main check, which it missed, singly charged ions' barriers in SiO₂ and As₂Se₃ were about a quarter too low. Six looser comparisons were from 56% too low to 31% too high, and four disputed or doubtful measurements were missed by factors of 2 to 9.", "known_errors": "Cells' barriers scatter by a median 21% of their mean. A missed chain leaves a barrier too high, and a missed site too low. Searched twice as hard from another seed, 11 barriers under 2.8 eV moved by a mean of 7% (37% at worst). Higher ones are usually too high: 11 moved by a mean of 12% (39% at worst), mostly downwards. The RPA, at r²SCAN's structures, differed from 113 full shells' barriers by a mean of 4%, and VASP's r²SCAN from 14 barriers by 1%. In cells four times as large, 9 barriers at charge +1 moved by a mean of 1.4%, and 3 other saddles weren't found again. Real films have rarer and deeper traps, and other defects, than a few small cells do.", "film_alone": {"atoms_in_a_cell": {"O": 63, "Sc": 42}, "density_g_per_cm3": 3.86, "r²SCAN_permittivity_at_Γ_as_a_median_of_three_cells": {"static": 20.17, "optical": 4.29}, "gap_at_Γ_eV": {"r²SCAN": 4.41, "r²SCAN+rVV10": 4.39, "PBEsol": 3.89, "HSE06": 5.64, "DD-PBE0": 6.2}}, "definitions": "A cell's barrier is the highest top on the lowest chain of hops found that takes the guest from its lowest site to a site at least 10 Å away, and counts from the lowest site. The search, in r²SCAN, pulled the guest from the low sites in many directions, ran elastic bands between some of them, converged the saddles that mattered, and relaxed to both sides of each. The other methods were run only at the first site and r²SCAN's one or two highest tops, so they can miss their own highest. It's that atom's own barrier, with no field and no other defect. The charge is the whole cell's, and the barrier has no correction for its images. The film's strain energy is that of its atoms as they stand, with the guest taken away, over the untouched film. Its lasting change compares the last site with the first, each emptied and relaxed. Two of the film's atoms count as bonded up to 0.33 Å over their covalent radii's sum, unless both are Si, Ge, B or P and they share two or more N, O or C neighbours. A bond is listed as broken or made only if their distance also changes by over 0.5 Å, and a metal's contacts with metals, Si or Ge aren't listed.", "this_charge's_mean_energy_over_the_stablest_at_mid-gap_eV": {"r²SCAN": 0.0, "HSE06": 0.0}, "mean_barrier_eV": {"r²SCAN": 3.61, "r²SCAN+rVV10": 3.65, "PBEsol": 3.29, "HSE06": 3.37, "DD-PBE0": 3.38}, "methods_spread_percent_of_r²SCAN's": 10, "rates": {"about": "log₁₀ of the rate a second of such a move, from each method's mean barrier, with an assumed prefactor of 10¹³ a second, no field, and the film and the charge unchanged. An error of 0.2 eV is 1.5 powers of ten at 400 °C.", "100 °C": {"r²SCAN": -35.8, "r²SCAN+rVV10": -36.3, "PBEsol": -31.4, "HSE06": -32.5, "DD-PBE0": -32.7, "r²SCAN's_slowest_and_fastest_cells": [-35.7, -35.7]}, "400 °C": {"r²SCAN": -14.0, "r²SCAN+rVV10": -14.3, "PBEsol": -11.6, "HSE06": -12.2, "DD-PBE0": -12.3, "r²SCAN's_slowest_and_fastest_cells": [-14.0, -14.0]}}, "by_cell": {"cell 2": {"search": "5 paths that a learned potential proposed, 256 pulls and 10 bands met 153 sites and 40 converged saddles, in 10,639 force calls, of which the last 5,408 gained little or nothing.", "barrier_eV": {"r²SCAN": 3.61, "r²SCAN+rVV10": 3.65, "PBEsol": 3.29, "HSE06": 3.37, "DD-PBE0": 3.38}, "r²SCAN": {"lowest_site": {"film's_bonds_changed": {"broken": {"Sc–O": 30}, "made": {"Sc–O": 36}}, "neighbours_Å": "O 2.10, O 2.11, O 2.12", "guest's_Bader_charge_e": 1.33, "cell's_moment_μB": 0, "highest_filled_level": {"over_the_film's_valence_edge_eV": 0.57, "share_on_the_guest": 0.39}, "film's_strain_energy_eV": 3.42, "atoms_within_3.6_Å_of_the_guest_xyz": "O -1.70 0.55 1.11; O -0.54 -1.57 -1.31; O -0.93 1.42 -1.26; Sc 1.39 -2.64 -0.74; O 0.14 -2.94 0.99; O 0.02 -0.71 3.23; Sc 0.42 2.91 -1.54; O 3.28 0.31 0.49; Sc -2.15 2.52 0.35; O 2.40 -0.91 -2.15; Sc -0.38 1.25 3.13; Sc -2.36 0.47 -2.45; O 1.82 3.05 0.02"}, "highest_top": {"distance_from_the_lowest_site_Å": 9.4, "film's_bonds_changed_since_then": {"broken": {"Sc–O": 48}, "made": {"Sc–O": 39}}, "neighbours_Å": "O 1.95, O 2.19, O 2.29, Sc 2.71", "guest's_Bader_charge_e": 1.36, "cell's_moment_μB": 0, "highest_filled_level": {"over_the_film's_valence_edge_eV": 0.87, "share_on_the_guest": 0.3}, "film's_strain_energy_eV": 5.54, "atoms_within_3.6_Å_of_the_guest_xyz": "O -0.13 1.52 -1.22; O -1.96 0.55 0.80; O -0.54 -2.10 0.76; Sc 1.66 -1.45 1.57; O -0.08 -1.07 -2.62; O 0.33 -0.47 2.82; O 2.54 -1.61 -0.21; Sc -1.70 -1.02 2.40; Sc -1.79 2.59 -0.79; Sc 1.51 2.69 -1.10; O 3.09 1.40 -0.50; O -2.75 1.14 -1.86; O 1.32 3.05 1.13; Sc -2.11 -2.81 -0.27"}, "hops": [{"top_eV": 2.69, "neighbours_at_the_top_Å": "O 2.05, O 2.13, O 2.21, O 2.53, Sc 2.86", "next_site_eV": 2.07, "neighbours_there_Å": "O 2.03, O 2.14, O 2.37, Sc 2.94", "guest_moves_Å": 1.6, "film's_largest_move_Å": 4.0, "lesser_sites_passed": 6}, {"top_eV": 3.35, "neighbours_at_the_top_Å": "O 2.01, O 2.11, O 2.27, O 2.31", "next_site_eV": 2.24, "neighbours_there_Å": "O 2.04, O 2.04, O 2.25, O 2.53, Sc 2.78", "guest_moves_Å": 2.5, "film's_largest_move_Å": 1.4, "lesser_sites_passed": 3}, {"top_eV": 3.04, "neighbours_at_the_top_Å": "O 1.99, O 2.11, O 2.26, O 2.52, Sc 2.90", "next_site_eV": 1.45, "neighbours_there_Å": "O 2.01, O 2.04, O 2.12, O 2.39, Sc 3.31", "guest_moves_Å": 1.5, "film's_largest_move_Å": 1.0}, {"top_eV": 3.16, "neighbours_at_the_top_Å": "O 2.01, O 2.06, O 2.27, O 2.59, Sc 2.78", "next_site_eV": 2.27, "neighbours_there_Å": "O 2.05, O 2.16, O 2.19, O 2.27, Sc 2.77, Sc 2.81", "guest_moves_Å": 4.8, "film's_largest_move_Å": 1.7, "lesser_sites_passed": 4}, {"top_eV": 2.71, "neighbours_at_the_top_Å": "O 2.09, O 2.10, O 2.20, O 2.26, Sc 2.84", "next_site_eV": 1.63, "neighbours_there_Å": "O 2.08, O 2.17, O 2.19, O 2.21, Sc 2.97", "guest_moves_Å": 0.7, "film's_largest_move_Å": 1.6, "lesser_sites_passed": 1}, {"top_eV": 3.61, "neighbours_at_the_top_Å": "O 1.95, O 2.19, O 2.29, Sc 2.71", "next_site_eV": 3.15, "neighbours_there_Å": "O 2.00, O 2.00, O 2.12, Sc 2.73, Sc 2.88", "guest_moves_Å": 3.1, "film's_largest_move_Å": 1.1, "lesser_sites_passed": 4}], "film's_bonds_changed_at_the_end": {"broken": {"Sc–O": 48}, "made": {"Sc–O": 39}}, "lasting_change_in_the_film_eV": -0.57}}}, "run_times": ["further relaxations at one charge, in r²SCAN at the searches' cutoff, in our DFT code (106 atoms): 68 s on one H100.", "a stretch of the search for hops, in r²SCAN at the searches' cutoff, in our DFT code, 2 runs (106 atoms): 310 to 630 s each on one H100.", "searches for saddles and their ends with a learned potential, and not DFT, 2 runs (106 atoms): 396 to 466 s each on one shared H100.", "saddles from proposed paths, in r²SCAN at the searches' cutoff, in our DFT code (106 atoms): 123 s on one H100.", "bands that could complete a lower chain, in r²SCAN at the searches' cutoff, in our DFT code (106 atoms): 91 s on one H100.", "single points in r²SCAN, with the search for lower states, in our DFT code, 4 runs (105 to 106 atoms): 187 to 679 s each on 8 vCPUs (AMD EPYC 9755).", "single points in r²SCAN, then r²SCAN+rVV10, then PBEsol, with the search for lower states, in our DFT code, 2 runs (106 atoms): 163 to 164 s each on 8 vCPUs (AMD EPYC 9755).", "single points in HSE06, then DD-PBE0, with the search for lower states, in our DFT code, 2 runs (106 atoms): 18 to 25 s each on one H100.", "relaxations of the film with the guest taken out, in r²SCAN at the searches' cutoff, in our DFT code (105 atoms): 449 s on 4 vCPUs (AMD EPYC 9755)."]}